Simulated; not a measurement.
{"formula": "PtSi3P2", "space_group": "P1", "property": "point defect", "of": {"defect": "S on P's site", "site": ["P", "1a", 0.6423, 0.9778, 0.7593]}, "method": {"name": "DD-RSH-CAM supercell at one k-point, with the atoms held where r²SCAN left them after a search in PBEsol, and corrected for its size", "program": "VASP 6.6.1, with our DFT code for the band gap and the permittivities, and pydefect 0.10.1 for the correction", "known_error": "Seventeen donors' levels were 0.19 eV from measured ones on average, but the six deeper than 0.1 eV were 0.4 off and the worst 1.7."}, "notes": ["This method can miss carriers that trap themselves on low-spin Co in its oxides, so it may miss one on Pt here, and a shallow level may in truth be deep.", "Only the nearest neighbours are listed, so longer bonds may be left out.", "A shallow level's depth isn't the hybrid's own, since the model takes its mass and permittivity from the study in r²SCAN."], "structure": {"cell": {"a": 4.868, "b": 5.502, "c": 8.104, "alpha": 91.51, "beta": 93.48, "gamma": 108.03}, "sites": [["Pt", "1a", 0, 0, 0], ["Pt", "1a", 0.1471, 0.283, 0.442], ["Si", "1a", 0.2045, 0.7375, 0.8379], ["Si", "1a", 0.3245, 0.0389, 0.2457], ["Si", "1a", 0.5012, 0.3092, 0.6743], ["Si", "1a", 0.7083, 0.6155, 0.1107], ["Si", "1a", 0.8134, 0.2471, 0.1961], ["Si", "1a", 0.8156, 0.8932, 0.5152], ["P", "1a", 0.339, 0.403, 0.9203], ["P", "1a", 0.4431, 0.682, 0.3273], ["P", "1a", 0.6423, 0.9778, 0.7593], ["P", "1a", 0.9427, 0.5554, 0.6046]], "relaxed_in": "r²SCAN", "starting_structure": "a calculated one from the Materials Project"}, "values": {"host_band_gap_eV": 0.8, "stable_charges": [1, 0], "transition_levels": [{"charges": "+1/0", "above_valence_band_eV": 0.79, "below_conduction_band_eV": 0.01, "kind": "shallow donor"}]}, "ground_state": {"method": "r²SCAN", "program": "our DFT code", "energy_above_hull_meV_per_atom": 0, "magnetic_order": "none"}, "notes_on_the_results": {"notes": ["Charges from +1 to −1 were calculated, in a supercell of 48 atoms whose images lie 9.7 Å apart. There, at one mean-value k-point, away from Γ, VASP relaxed 13 defect structures with PBEsol, and then, with r²SCAN, the best at each charge that the defect held. A relaxation stops, often at its first step in the second functional, once it is predicted to gain under 4 meV more in the first or 8 meV in the second, and that gain is counted. One that runs out of steps may have up to 50 meV left. The size correction (after Kumagai and Oba) uses a static permittivity of 17.3 to 18.7 by axis. Of three sites it is on the one that is lowest at a charge of +1, by 0.04 and 0.08 eV in PBEsol. Its other charges were started only there, and on another site its levels may differ. Of the four sites that P has, only three were calculated.", "VASP then ran DD-RSH-CAM on three of the defect's structures and on the perfect cell, with the atoms held. Those are the states that were stable in r²SCAN or might become so, and the hybrid hasn't tested any other charge. The valence-band top is the perfect cell's highest level, moved by r²SCAN's step from its k-point to the true top, and the gap of 0.8 eV is DD-RSH-CAM's by our DFT code. These values leave out spin–orbit coupling, which narrows the ground state's gap by 0.02 eV. DD-RSH-CAM's share of exact exchange falls from 100% at short range to 6% at long range, which is the inverse of the crystal's electronic permittivity, and is half way between at 0.4 Å. Where a band edge is made of d levels whose shell isn't full, DD-RSH-CAM's gap can be far too wide: by 1 to 3 eV in the monoxides from MnO to NiO (Liu et al., 2020, J. Phys.: Condens. Matter 32, 015502). In our tests it is 0.7 eV too wide in TiO₂, whose shell is empty, and in LiCoO₂, whose cobalt has no moment, it is 6.5 eV where HSE06 gives 4.2.", "As the Fermi level rises through the gap, the defect's charge goes from +1 to 0. (+1/0) is shallow: no deeper state of its electron was found, and a hydrogen-like model with a calculated band mass of 0.25 free-electron masses binds it by roughly 0.01 eV. No negative state was found to be stable in the gap (though the crossing (+1/−1) lies only 0.15 eV inside the conduction band).", "Counting from the valence-band top, the study from r²SCAN's energies, in HSE06's gap of 1.0 eV, has (+1/0) shallow, about 0.01 eV from the conduction-band bottom by a hydrogen-like model.", "At a charge of +1, it has 3 Si at 2.25 to 2.33 Å and 1 Pt at 2.67 Å, where P had 3 Si at 2.25 to 2.29 Å and 1 Pt at 2.51 Å.", "In DD-RSH-CAM some of the charge is in a band at a charge of 0, so that state is left out.", "These further numbers aren't settled. A state at a charge of 0 isn't counted, since some of the charge is in a band. If it is counted, then by DD-RSH-CAM's own states, at +1, 0 and −1, (+1/0) lies 0.14 eV inside the conduction band. The energy of so spread an electron depends on the cell. At its one k-point, the perfect crystal's lowest empty level lies 0.55 eV above the conduction-band bottom, and the electron gains up to 0.13 eV by exchange with itself.", "The remaining notes are on the crystal's structure and ground state.", "At its size, the gap in r²SCAN is typically 20 to 40% too narrow, by our tests, and can be under half the real one."]}, "run_times": {"this_property": ["Our DFT code, r²SCAN DFPT permittivity and Born charges with their ground state (12 atoms, 120 k-points, further k-points of its own for the field's response): 74 s on 16 vCPUs (AMD EPYC).", "Our DFT code, RPA@r²SCAN dielectric matrix at one q-point with its ground state (12 atoms, 4 k-points, 858 empty bands, 150 eV screening cutoff): 31 s on 16 vCPUs (AMD EPYC).", "Our DFT code, DD-RSH-CAM single point (12 atoms, 80 k-points): 3.4 min on 16 vCPUs (AMD EPYC).", "Our DFT code, DD-RSH-CAM's screened stand-in single point with band energies (12 atoms, 80 k-points, bands at 7 k-points): 3.9 min on 16 vCPUs (AMD EPYC).", "Our DFT code, r²SCAN single point (12 atoms, 48 k-points): 16 s on 4 vCPUs (AMD EPYC).", "Our DFT code, HSE06 single point with band energies (12 atoms, 80 k-points, bands at 7 k-points): 3.8 min on 16 vCPUs (AMD EPYC).", "Our DFT code, r²SCAN single point with band energies (12 atoms, 96 k-points, bands at 4 k-points): 19 s on 4 vCPUs (AMD EPYC).", "Our DFT code, r²SCAN DFPT Γ-point phonons, permittivity and Born charges with their ground state (12 atoms, 120 k-points, further k-points of its own for the field's response): 2.0 min on 16 vCPUs (AMD EPYC).", "pydefect, finite-size charge corrections, 14 runs: 2 to 3 s each on 4 vCPUs, summing to 29 s.", "Its runs, timed or not, include those on the perfect crystal, and the semilocal search for the defect's structures."]}}